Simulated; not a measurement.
{"formula": "SrGaAs", "space_group": "Pnma", "property": "electric field gradients and quadrupole couplings", "method": {"name": "r²SCAN+rVV10", "program": "dft", "known_error": "In our tests on 74 crystals, 83 quadrupole couplings of various elements lay typically 10% from the measured ones, and within 25% four times in five, though small ones can be far off."}, "notes": ["The gradients are for atoms at rest. Vzz is the tensor's principal value of largest size. A coupling is the size of eQVzz/h, for the isotope's tabulated quadrupole moment Q (Stone, IAEA, INDC(NDS)-0833, 2021)."], "caution": "Some of these results are doubtful; see the notes after them.", "structure": {"cell": {"a": 7.474, "b": 4.648, "c": 8.845}, "sites": [["Sr", "4c", 0.1279, 0.25, 0.1651], ["Ga", "4c", 0.4917, 0.25, 0.9299], ["As", "4c", 0.1611, 0.25, 0.8203]], "relaxed_in": "r²SCAN+rVV10", "starting_structure": "a calculated one from the Alexandria database"}, "values": {"sites": {"Sr": {"Vzz_1e21_V_per_m2": 4.15, "asymmetry": 0.02, "isotope": "87Sr", "quadrupole_coupling_size_MHz": 30.6, "highest_NQR_line_MHz": 5.1}, "Ga": {"Vzz_1e21_V_per_m2": 6.47, "asymmetry": 0.42, "isotope": "69Ga", "quadrupole_coupling_size_MHz": 26.8, "highest_NQR_line_MHz": 13.8}, "As": {"Vzz_1e21_V_per_m2": 19.3, "asymmetry": 0.33, "Vzz_axis": "at 15° to its shortest bond (to Ga)", "isotope": "75As", "quadrupole_coupling_size_MHz": 145, "highest_NQR_line_MHz": 74.0}}}, "ground_state": {"method": "r²SCAN+rVV10", "program": "dft", "energy_above_hull_meV_per_atom": 19, "magnetic_order": "none"}, "notes_on_the_results": {"notes": ["By Löwdin's projections, As's p orbital along the axis of Vzz holds 1.07 electrons, and the two across it 1.39 each on average. These counts move charge from anions to cations, so they compare only between sites with like neighbours, and to about 0.03 electron. In our tests such counts followed large changes of a gradient, but not always those of about 10%.", "At Sr and Ga, a coarser mesh of k-points may change the gradient by up to a quarter, or by 0.04 × 10²¹ V/m² where it is small.", "The remaining notes are on the crystal's structure and ground state.", "The ground state's bands, in r²SCAN+rVV10, touch or overlap only slightly, and that functional can close a real gap."]}, "run_times": {"this_property": ["r²SCAN+rVV10 single point with electric field gradients, 2 runs (12 atoms): 11 s (280 k-points) and 18 s (600 k-points) on 16 vCPUs (AMD EPYC).", "r²SCAN+rVV10 single point (12 atoms, 280 k-points): 21 s on 16 vCPUs (AMD EPYC).", "Together these used 13 vCPU-minutes."]}}